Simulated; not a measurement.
{"formula": "YInTe2", "space_group": "P2/m", "property": "electric field gradients and quadrupole couplings", "method": {"name": "r²SCAN+rVV10", "program": "dft", "known_error": "In our tests on 74 crystals, 83 quadrupole couplings of various elements lay typically 10% from the measured ones, and within 25% four times in five, though small ones can be far off."}, "notes": ["The gradients are for atoms at rest. Vzz is the tensor's principal value of largest size. A coupling is the size of eQVzz/h, for the isotope's tabulated quadrupole moment Q (Stone, IAEA, INDC(NDS)-0833, 2021). A site's number counts its element's sites in the structure's order.", "Spin–orbit coupling is left out, which can move the gradients at and beside In and Te. In our tests it moved some heavy elements' by next to nothing, and Bi's in Bi₂Se₃ by over half.", "The remaining notes are on the crystal's structure and ground state.", "Without spin–orbit coupling, a narrow gap in r²SCAN+rVV10 of a compound of Sb, Te, Hg or Tl can be too wide as well as too narrow.", "With spin–orbit coupling a gap in r²SCAN+rVV10 is usually too narrow, so it needn't be nearer the real one than the gap without."], "caution": "Some of these results are doubtful; see the notes after them.", "values": {"sites": {"Y1": {"Vzz_1e21_V_per_m2": -0.7, "asymmetry": 0.32}, "Y2": {"Vzz_1e21_V_per_m2": -0.57, "asymmetry": 0.88}, "In": {"Vzz_1e21_V_per_m2": 6.62, "asymmetry": 0.76, "Vzz_axis": "along b", "isotope": "115In", "quadrupole_coupling_size_MHz": 124, "highest_NQR_line_MHz": 19.6}, "Te1": {"Vzz_1e21_V_per_m2": -9.65, "asymmetry": 0.96}, "Te2": {"Vzz_1e21_V_per_m2": -6.41, "asymmetry": 0.84}}}, "structure": {"cell": {"a": 7.596, "b": 4.357, "c": 8.617, "beta": 105.24}, "sites": [["Y", "1a", 0, 0, 0], ["Y", "1e", 0.5, 0.5, 0], ["In", "2m", 0.2173, 0, 0.5352], ["Te", "2m", 0.3959, 0, 0.2127], ["Te", "2n", 0.1027, 0.5, 0.7862]], "relaxed_in": "r²SCAN+rVV10", "starting_structure": "a calculated one from the Alexandria database"}, "ground_state": {"method": "r²SCAN+rVV10", "program": "dft", "energy_above_hull_meV_per_atom": 51, "magnetic_order": "none"}, "notes_on_the_results": {"notes": ["By Löwdin's projections, In's p orbital along the axis of Vzz holds 0.30 electrons, and the two across it 0.43 each on average. These counts move charge from anions to cations, so they compare only between sites with like neighbours, and to about 0.03 electron. In our tests an imbalance of under 0.2 electron followed the gradient poorly.", "Where the asymmetry is near 1, Vzz's sign and axis say little.", "The remaining notes are on the crystal's structure and ground state.", "Another structure of this formula, one built by analogy with a form of TlYTe₂, in space group R-3m, lies 32 meV per atom below the crystal."]}, "run_times": {"this_property": ["r²SCAN+rVV10 single point with electric field gradients (8 atoms, 140 k-points): 18 s on 4 vCPUs (AMD EPYC).", "r²SCAN+rVV10 single point (8 atoms, 140 k-points): 26 s on 4 vCPUs (AMD EPYC).", "Together these used 2.9 vCPU-minutes."]}}